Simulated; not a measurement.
{"formula": "Al2CrF9", "space_group": "P-3m1", "property": "dielectric response", "method": {"name": "r²SCAN+U (U = 1 eV on Cr) finite displacements for the vibrations and the Born charges, by forces and Berry phases, and HSE06 perturbation theory for the electronic permittivity, at 0 K, in its magnetic order and averaged over that order's domains", "program": "dft", "known_error": "In our tests of this method on magnetic insulators in which HSE06 gave a value, most of them with a U, the electronic permittivity was typically 5% from the measured one (12 crystals, whose mean errors reached 10%), and the static one typically 7% (15, many measured at room temperature, whose mean errors reached 21%)."}, "notes": ["Perturbation theory here doesn't take r²SCAN with spin, so the electronic permittivity is HSE06's, on the same structure.", "The indices and the reflectance, at normal incidence, hold well below the gap and above the vibrations, and the polarisability is by Clausius and Mossotti's relation.", "Tensors have x along a and y in the plane of a and b, and a Born tensor is that of the atom at its site's listed position, with a row for each direction of the field. An element's sites are numbered in the structure's order.", "The listed frequencies are harmonic, at Γ and transverse, with each degenerate set given once. Stability away from Γ wasn't calculated.", "The remaining notes are on the crystal's structure and ground state.", "In our tests on five chlorides and bromides, the gap in r²SCAN with a U was up to 1.5 eV too narrow. We have tested no fluoride, whose gap may be several eV too narrow.", "r²SCAN+U can choose the wrong magnetic order, or give one to a crystal that really has none."], "structure": {"cell": {"a": 5.18, "c": 6.367}, "sites": [["Al", "2d", "1/3", "2/3", 0.3407], ["Cr", "1a", 0, 0, 0], ["F", "3f", 0.5, 0, 0.5], ["F", "6i", 0.1711, 0.8289, 0.1753]], "relaxed_in": "r²SCAN+U (U = 1 eV on Cr)", "starting_structure": "a calculated one, made by putting other elements into a structure from the Materials Project or the Crystallography Open Database and relaxing it with the learned potential PET-OMat"}, "values": {"static_permittivity": 4.8, "electronic_permittivity": 1.98, "ionic_permittivity": 2.82, "refractive_index": 1.41, "principal_refractive_indices": [1.406, 1.406, 1.406], "birefringence": 0.0, "reflectance_below_the_gap": 0.028, "electronic_polarisability_Å3_per_formula_unit": 8.68, "static_permittivity_tensor": [[4.78, 0, 0], [0, 4.78, 0], [0, 0, 4.82]], "electronic_permittivity_tensor": [[1.98, 0, 0], [0, 1.98, 0], [0, 0, 1.98]], "born_charges_e": [{"site": "Al", "mean": 3.23, "tensor": [[3.21, 0, 0], [0, 3.21, 0], [0, 0, 3.28]]}, {"site": "Cr", "mean": 3.14, "tensor": [[3.17, 0, 0], [0, 3.17, 0], [0, 0, 3.09]]}, {"site": "F1", "mean": -1.03, "tensor": [[-0.73, 0, 0], [0, -1.29, -0.38], [0, -0.51, -1.08]]}, {"site": "F2", "mean": -1.08, "tensor": [[-1.34, 0.43, -0.63], [0.43, -0.85, 0.36], [-0.56, 0.32, -1.07]]}], "infrared_active_frequencies_cm-1": [90, 216, 297, 303, 321, 325, 400, 439, 527, 628, 631, 731], "permittivity_that_each_adds": [0.0, 0.0, 0.98, 0.57, 0.01, 0.03, 0.25, 0.05, 0.01, 0.31, 0.6, 0.0], "other_optical_frequencies_cm-1": [85, 92, 98, 219, 285, 291, 466, 486, 593, 757], "highest_polar_longitudinal_frequency_cm-1": 792}, "ground_state": {"method": "r²SCAN+U", "program": "dft", "energy_above_hull_meV_per_atom": 25, "magnetic_order": "antiferromagnetic"}, "notes_on_the_results": {"notes": ["Of the 2.82 that the ions add to the mean permittivity, 0.98 comes from the vibration at 297 cm⁻¹ (kinetic energy 57% F and 34% Cr), 0.60 from that at 631 cm⁻¹ (78% F and 18% Al) and 0.57 from that at 303 cm⁻¹ (58% F, 31% Cr and 12% Al). The polar vibrations' mean frequency, weighted by what each adds and taken over inverse squares, is 359 cm⁻¹.", "The lowest optical vibration's kinetic energy is 100% F, and the highest one's 80% F and 20% Al.", "The structure's symmetry forbids piezoelectricity.", "For comparison, the crystal was relaxed again and calculated wholly in PBEsol, with a U of 2.8 eV on Cr. Its volume there is 0.7% larger. Its gap on the k-mesh is then 3.39 eV. That gives a mean electronic permittivity of 2.13 and a static one of 5.18, with the lowest vibration at 79 cm⁻¹. That relaxation, and any run in PBEsol with phonons or Berry phases, count in this record's times, but not in its values."]}, "run_times": {"this_property": ["r²SCAN+U finite-difference Γ-point phonons with their ground state (24 atoms, 36 k-points, spin-polarised): 4.0 min on 16 vCPUs (Intel Xeon).", "r²SCAN+U single point with Berry-phase polarisation, 22 runs (24 atoms, 60 k-points, spin-polarised): 11 to 32 s each on 16 vCPUs, summing to 7.5 min.", "HSE06 single point (24 atoms, 12 k-points, spin-polarised): 24 s on 16 vCPUs (Intel Xeon).", "HSE06 DFPT permittivity and Born charges with their ground state (24 atoms, 12 k-points, further k-points of its own for the field's response, spin-polarised): 73 s on 32 vCPUs (AMD EPYC).", "PBEsol+U single point (24 atoms, 36 k-points, spin-polarised): 19 s on 4 vCPUs (Intel Xeon).", "PBEsol+U single point (24 atoms, 120 k-points, spin-polarised): 11 s on 16 vCPUs (AMD EPYC).", "PBEsol+U relaxation (24 atoms, 36 k-points, spin-polarised, 5 steps): 12 s on 16 vCPUs (AMD EPYC).", "PBEsol+U single point with band energies, 2 runs (24 atoms, 120 k-points, spin-polarised): 17 s (bands at 31 k-points) and 19 s (bands at 94 k-points) on 16 vCPUs (AMD EPYC).", "PBEsol+U DFPT Γ-point phonons, permittivity and Born charges with their ground state (24 atoms, 36 k-points, further k-points of its own for the field's response, spin-polarised): 77 s on 16 vCPUs (Intel Xeon).", "Together these used 4.4 vCPU-hours."]}}